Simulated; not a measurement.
{"formula": "Tl2TiBr6", "space_group": "Fm-3m", "property": "refractive index and optical absorption", "method": {"name": "r²SCAN+rVV10 by independent particles, moved to HSE06's gap, without excitons, local fields, phonons or spin–orbit coupling", "program": "dft", "known_error": "In our tests on 54 crystals with direct gaps over 1.2 eV, it missed the refractive index measured below the gap by 3% on average, while Abbe numbers were about a quarter too high, and absorption near the edge was often only half the measured."}, "notes": ["If p, d or f levels of Tl form a band edge, spin–orbit coupling mixes them, which can brighten a weak or forbidden transition, though not one that parity forbids.", "The onsets share the error of HSE06's gap. We have no test on such crystals, and in our tests on other compounds of early transition metals HSE06 was usually wider than the measured gap, mostly an edge of absorption, by 0.4 to 1.0 eV.", "In our tests on five halides of Tl or Pb, HSE06's gap with the coupling was 0.4 to 1.0 eV narrower than the measured one.", "The remaining notes are on the crystal's structure and ground state.", "The gap of a halide in r²SCAN+rVV10 is typically 25 to 35% too narrow, by our tests."], "caution": "Some of these results are doubtful; see the notes after them.", "values": {"refractive_index_at_long_wavelengths": 2.3, "electronic_permittivity": 5.3, "refractive_index_at_589_nm": 2.52, "abbe_number": null, "onset_of_direct_absorption_at_1_per_μm_eV": 2.62, "onset_above_band_gap_eV": 0.15, "onset_of_direct_absorption_at_10_per_μm_eV": 2.96, "direct_absorption_at_589_nm_per_μm": 0, "efficiency_of_an_ideal_solar_cell_0.5_μm_thick_by_direct_absorption_percent": 10.1}, "structure": {"cell": {"a": 10.218}, "sites": [["Tl", "8c", 0.25, 0.25, 0.25], ["Ti", "4a", 0, 0, 0], ["Br", "24e", 0.2448, 0, 0]], "relaxed_in": "r²SCAN+rVV10", "starting_structure": "a calculated one, made by putting other elements into a structure from the Materials Project or the Crystallography Open Database and relaxing it with the learned potential PET-OMat"}, "ground_state": {"method": "r²SCAN+rVV10", "program": "dft", "energy_above_hull_meV_per_atom": 0, "magnetic_order": "none"}, "notes_on_the_results": {"notes": ["Every transition is moved up by 0.86 eV, which makes the least direct gap 2.47 eV, as in HSE06. That is also its band gap.", "The transition across r²SCAN+rVV10's least direct gap, at Γ, is forbidden or nearly so: its Kane energy 2|p|²/m is under 0.01 eV. The first transition at that point whose mean Kane energy is 1 eV or more lies 0.44 eV higher.", "Up to 9 eV, the mean ε₂, smoothed by 0.1 eV, has peaks of 9.0 at 3.2 eV, 4.4 at 5.2 eV, 7.7 at 6.0 eV and 7.9 at 6.8 eV.", "The index rises by 0.3007 from 656 to 486 nm, for an Abbe number of 5.1, which doesn't count, since the crystal absorbs at or near those wavelengths.", "Sunlight (AM1.5G) offers 6.6 mA/cm² above the band gap of 2.47 eV, of which a film 500 nm thick on a mirror, with no reflection at its front, absorbs 5.1. With only the radiative loss of a perfect absorber with that gap, a film's efficiency would be 10.1%.", "Spin–orbit coupling, which is left out, narrows the least direct gap by 0.13 eV, and may move the onsets by as much."]}, "run_times": {"this_property": ["HSE06 single point (9 atoms, 4×4×4 k-mesh): 11 s on 16 vCPUs (Intel Xeon).", "r²SCAN+rVV10 single point with independent-particle optics (9 atoms, 4×4×4 k-mesh, 93 bands, k·p interpolation between the k-points): 12 s on 4 vCPUs (AMD EPYC).", "r²SCAN+rVV10 single point with independent-particle optics (9 atoms, 4×4×4 k-mesh, 1 k-point for the optics, 23 empty bands): 7 s on 4 vCPUs (AMD EPYC).", "Together these used 4.2 vCPU-minutes."]}}